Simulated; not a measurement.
{"formula": "Ca8RhBi2", "space_group": "C2/m", "property": "Bader charges", "method": {"name": "r²SCAN, with Bader's analysis of the density", "program": "our DFT code", "known_error": "In our tests on over 100 crystals, our DFT code's and VASP's mean charges of an element differed by 0.01 e in the median, and by about 0.3 e at most, in perchlorates, where our DFT code's match a calculation with all the electrons."}, "notes": ["Sites are numbered by element in the order of the structure's list, and are given only where an element's atoms differ by 0.05 e or more.", "A Bader charge is not an oxidation state: in a salt it's usually smaller, and in an alloy it also counts how the atoms share the space.", "Our own script averages the atoms' charges, and gives any maximum of the density on a bond between two like atoms of a non-metal or metalloid to those atoms.", "Electrons between the atoms, as in an electride, count as an atom's unless the density has a maximum there.", "The values leave out spin–orbit coupling.", "The remaining notes are on the crystal's structure and ground state.", "r²SCAN can give a metal moments that are too large, or that the real one lacks, and can choose the wrong order."], "structure": {"cell": {"a": 20.171, "b": 5.201, "c": 7.046, "beta": 106.11}, "sites": [["Ca", "4i", 0.0858, 0, 0.4224], ["Ca", "4i", 0.1419, 0, 0.9729], ["Ca", "4i", 0.2837, 0, 0.6944], ["Ca", "4i", 0.474, 0, 0.1937], ["Rh", "2a", 0, 0, 0], ["Bi", "4i", 0.3161, 0, 0.2623]], "relaxed_in": "r²SCAN", "starting_structure": "a calculated one from the Alexandria database"}, "values": {"mean_charges_e": {"Ca": 1.11, "Rh": -4.09, "Bi": -2.38}, "charges_of_unlike_sites_e": {"Ca1": 1.0, "Ca2": 1.16, "Ca3": 1.19, "Ca4": 1.08}, "mean_basin_volumes_Å3": {"Ca": 20.2, "Rh": 70.7, "Bi": 61.4}}, "ground_state": {"method": "r²SCAN", "program": "our DFT code", "energy_above_hull_meV_per_atom": 106, "magnetic_order": "ferromagnetic", "kind_of_order_is_decided_in_this_method": false}, "run_times": {"this_property": ["Our DFT code, r²SCAN single point with Bader charges (11 atoms, 280 k-points, spin-polarised): 86 s on 16 vCPUs (AMD EPYC)."]}}